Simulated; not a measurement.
{"material": "amorphous Al₅₂B₄₈ oxynitride with 24% N", "nominal_atomic_percent": {"Al": 22.23, "B": 20.52, "N": 13.74, "O": 43.51}, "how_its_cells_were_made": "The learned potential PET-MAD-S 1.6 cooled 6 melts of about 101 atoms (starting temperature 3300 to 3800 K) at 91 to 110 K/ps, with its pressure corrected to DFT's, to 45% of their starting temperature, and then to 300 K in a few ps. VASP, in r²SCAN+rVV10 without spin, then relaxed each glass's atoms and volume at 0 K. Springs kept the hot anions from pairing. So fast a quench leaves more disorder than a real glass has, and the composition may really crystallise or unmix.", "cell": "Number 5 of 6. One cell's values scatter about the glass's.", "atoms_in_the_cell": {"Al": 23, "B": 21, "N": 14, "O": 45}, "structure": {"method": "A learned potential's quench, last relaxed in r²SCAN+rVV10 by our DFT code.", "cubic_cell_side_angstrom": 10.342, "positions_angstrom": {"Al": [[9.33, 2.05, 2.13], [4.43, 0.08, 0.9], [8.2, 9.73, 6.48], [5.21, 6.0, 5.43], [7.62, 1.72, 7.88], [0.68, 6.03, 5.81], [2.35, 8.78, 4.81], [8.97, 5.05, 8.39], [6.86, 6.36, 2.93], [4.45, 8.1, 3.21], [2.68, 5.86, 0.23], [5.8, 9.73, 8.47], [3.59, 4.83, 7.31], [0.37, 8.8, 6.78], [0.16, 7.17, 9.82], [7.44, 7.64, 9.97], [9.74, 3.95, 4.53], [5.97, 6.44, 7.94], [2.3, 8.68, 1.7], [7.1, 0.99, 0.64], [9.94, 2.03, 9.63], [9.77, 9.7, 0.9], [8.27, 6.83, 5.6]], "B": [[1.81, 0.86, 0.07], [5.69, 1.53, 3.19], [7.01, 8.54, 4.17], [4.77, 4.53, 9.81], [0.42, 4.38, 0.58], [0.94, 0.18, 3.09], [3.69, 3.06, 2.87], [3.34, 9.39, 7.38], [7.59, 3.55, 2.52], [2.05, 2.6, 8.46], [6.65, 8.55, 1.67], [5.32, 2.09, 9.22], [10.12, 2.98, 7.16], [3.07, 4.51, 4.77], [2.06, 8.33, 9.21], [5.23, 9.32, 5.75], [3.46, 2.61, 0.32], [7.01, 1.84, 5.16], [0.94, 5.34, 8.6], [5.18, 3.28, 4.84], [1.65, 4.45, 2.67]], "N": [[7.88, 7.46, 3.95], [5.38, 0.71, 9.78], [0.16, 5.67, 7.52], [2.86, 4.1, 3.41], [4.69, 9.67, 7.03], [0.63, 2.57, 8.24], [1.9, 7.62, 0.17], [2.42, 2.01, 9.82], [4.78, 2.54, 3.65], [4.37, 4.32, 5.41], [4.65, 3.13, 10.02], [10.31, 5.26, 9.82], [6.63, 9.14, 5.42], [1.6, 4.76, 1.26]], "O": [[7.4, 10.19, 8.0], [2.67, 7.81, 3.23], [6.83, 7.2, 1.34], [8.78, 3.36, 7.73], [10.08, 3.13, 0.76], [2.31, 5.44, 8.79], [4.24, 8.94, 4.77], [0.47, 0.51, 10.21], [7.67, 6.12, 8.95], [5.11, 4.97, 8.54], [6.07, 7.98, 8.88], [4.35, 6.52, 6.87], [8.63, 3.13, 3.41], [6.97, 4.69, 2.72], [8.65, 0.5, 1.55], [0.62, 9.39, 2.17], [8.94, 7.99, 6.71], [9.4, 5.53, 5.19], [2.59, 0.05, 0.85], [8.26, 1.57, 9.59], [6.05, 2.41, 8.15], [0.99, 7.71, 5.44], [5.24, 6.57, 3.74], [9.87, 10.28, 6.6], [9.19, 8.19, 0.06], [0.4, 1.38, 2.87], [7.5, 2.67, 1.5], [0.5, 4.52, 3.35], [3.14, 9.02, 8.76], [6.94, 9.35, 0.63], [0.86, 8.23, 8.5], [6.77, 1.19, 3.97], [4.19, 8.79, 1.56], [6.39, 3.04, 5.41], [7.8, 1.32, 6.1], [6.77, 6.11, 6.3], [2.26, 9.38, 6.57], [4.34, 5.47, 0.38], [10.32, 3.03, 5.86], [5.59, 0.91, 1.97], [2.21, 5.16, 5.63], [3.33, 2.48, 1.67], [1.87, 10.25, 3.99], [2.96, 3.21, 7.68], [6.23, 8.9, 2.95]]}}, "density": {"method": "The volume that VASP's r²SCAN+rVV10 gave after the learned potential's quench.", "known_error": "It was 4% from the measured density (root mean square) in 45 oxide glasses and dense films.", "g_per_cm3": 2.65}, "thermal_conductivity": {"method": "Calculated by the harmonic theory of Allen and Feldman, in r²SCAN+rVV10 without spin, by our plane-wave PAW DFT code. That relaxed the cell's atoms again at its volume, to 0.003 eV/Å, and found its force constants by perturbation theory, at 500 eV and Γ. They were interpolated to 4×4×4 wavevectors, with the long-ranged forces of the Born charges. A mode's diffusivity sums its couplings to the others by the heat flux, and we gave that sum's delta function a Gaussian's standard deviation of 1.8 meV, which is four spacings of the lower half of the modes. The modes have Bose–Einstein statistics, and the structure is frozen at every temperature. Anharmonicity, the long free paths of sound waves, any electrons' heat and a film's interfaces are left out.", "known_error": "It usually reads low, and it failed its check on films. For about 55 bulk oxide glasses at room temperature, it gave a median 0.8 of the measured value, and 0.65 to 1.1 for eight in ten. About a quarter of those were measured as diffusivities, which we multiplied by our own heat capacities. For 19 oxide and nitride films the median was 0.8 too, but that range was 0.5 to 1.6, and it predicted the changes between one laboratory's films no better than assuming none. In–Zn and In–Ga–Zn oxides read 0.45 to 0.75, and no oxide of Hf or Zr could be checked. Other temperatures are nearly unchecked, and the cold values can be much lower still, as Si₃N₄'s was at 100 K.", "at_300_k_w_per_m_k": 1.06, "along_x_y_and_z_at_300_k_w_per_m_k": [1.14, 0.884, 1.16], "by_temperature_w_per_m_k": {"100 K": 0.436, "150 K": 0.663, "200 K": 0.837, "250 K": 0.967, "300 K": 1.06, "400 K": 1.19, "500 K": 1.27, "600 K": 1.33}}, "dielectric_response": {"method": "Perturbation theory in r²SCAN+rVV10 by our DFT code, on a shifted 2×2×2 mesh, with the ions' part from the harmonic modes at Γ. One soft mode can dominate that part in a cell.", "known_error": "These weren't themselves checked against measurements. In 356 oxide cells both constants were a median 2% above those of a method in VASP, whose static constant erred by about 25% against measured oxides. That one was 1.6 to 1.8 times too high for five of nine films with much La or Zr, and only 0.4 to 0.6 of the four highest measured constants, those of Nb₂O₅, SrTa₂O₆, LaLuO₃ and a bismuth borate.", "electronic_dielectric_constant": 2.86, "static_dielectric_constant": 6.63, "mean_born_charges_e": {"Al": 2.78, "B": 2.06, "N": -1.97, "O": -1.77}}, "run_times": ["r²SCAN+rVV10 relaxation, perturbation theory with a field and Allen–Feldman sums in our DFT code (103 atoms): 337 s on 16 vCPUs (AMD EPYC)."]}